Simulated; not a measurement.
{"film": "amorphous GeO₂", "guest": "Cu", "method": "Plane-wave PAW DFT in our DFT code, at Γ, in fixed periodic cells with one added atom of the guest. Many starts were proposed by a learned potential, and r²SCAN found every structure here, with a cutoff of 330 eV, coarse grids and a held total spin. Energies are single points at those structures, with a free spin and the program's search for lower electronic states, in r²SCAN, r²SCAN+rVV10 and PBEsol at 570 eV, and in HSE06 and DD-PBE0 at 510 eV. (The cutoffs are smooth, and the program's warnings quote their upper ends, 10% higher.) Another method may prefer another site, spin or path than r²SCAN's. DD-PBE0 is PBE0 with 1/ε∞ of exact exchange, here 0.4. A full shell with a wide gap was tested for a magnetic state only in r²SCAN. There is no spin–orbit coupling, and no thermal or zero-point term. A cell's highest filled and lowest empty Kohn–Sham levels are given where they lie at the guest, shifted for its images, which can put them outside the gap.", "cells": "The film is modelled by 6 periodic cells, with no surface, which were chosen from 11 for a low energy and a wide gap. First the learned potential PET-MAD-S 1.6 quenched them from the melt at a median rate of about 60 K/ps, with springs to keep hot anions from pairing. r²SCAN, in an earlier build of our DFT code, then aged each by keeping whichever of over 100 local disturbances lowered it, and r²SCAN+rVV10 relaxed it to zero stress. This record uses 2 of them.", "check_against_measurements": "We found no measured energy of solution or charge level to check these against. Ten ions' bonds in silica, two silicate glasses and As₂Se₃ were a mean of 3.7% from those in X-ray absorption, and mostly too long, which missed our mark of 3%. The measured ions have compensating charges nearby, which these lack, and six are in a glass of another composition.", "known_errors": "Cells scatter by a median 0.14 eV, and in 10 trials another seed's first search moved the stablest energy by a mean of 0.15 eV (each about 6% of a typical one), and at worst by 0.65 eV. In cells four times as large, 9 energies at charge +1 moved by a mean of 0.02 eV (about 1%), 16 at +2 by 0.10 eV (2%), and 10 at higher charges by 0.25 eV (5%), and at worst by 0.53 eV. About a tenth of charged sites have a potential that is centred away from the guest, and can be further off. VASP's r²SCAN, at the same structures, differed from 21 energies of solution by a mean of 0.04 eV (1.5%). A search twice as hard found a site over 0.1 eV lower for 16 of 81 charges, and ended that much higher for 3. Real films have rarer and deeper sites, and other defects, than a few small cells do, and their density may differ.", "film_alone": {"atoms_in_a_cell": {"Ge": 36, "O": 72}, "density_g_per_cm3": 3.45, "r²SCAN_permittivity_at_Γ_as_a_median_of_three_cells": {"static": 5.12, "optical": 2.5}, "gap_at_Γ_eV": {"r²SCAN": 4.08, "r²SCAN+rVV10": 4.04, "PBEsol": 3.39, "HSE06": 5.33, "DD-PBE0": 7.73}}, "definitions": "An energy of solution is that of moving one atom from its own crystal (fcc Cu, relaxed in each semilocal method on a dense mesh), or from the vacuum, to the lowest site found in a cell. Any electrons go to or from the middle of that method's gap. A real contact sets another Fermi level, and each eV higher adds the charge × 1 eV, so a negative energy needn't mean that the metal dissolves. A charge is the whole cell's, and needn't be the guest's oxidation state. Its images are corrected by Kumagai and Oba's scheme. Charges from −1 to +2 were tried. A learned potential relaxed over 100 starts in a cell, in its voids and its bonds, and at each charge r²SCAN relaxed the lowest few and some others. The guest replaces no atom, so a slow reaction with the film could end lower. A charge has values only if r²SCAN leaves no loose electron, hole or spin in the film in at least half of the cells, though the film's own bonds may take up or give a pair of electrons. A level under 0 or over the gap lies in a band. Two of the film's atoms count as bonded up to 0.33 Å over their covalent radii's sum, unless both are Si, Ge, B or P and they share two or more N, O or C neighbours. A bond is listed as broken or made only if their distance also changes by over 0.5 Å, and a metal's contacts with metals, Si or Ge aren't listed.", "stablest_charge_at_mid-gap": {"r²SCAN": "+1", "r²SCAN+rVV10": "+1", "PBEsol": "+1", "HSE06": "+1", "DD-PBE0": "+1"}, "its_mean_energy_of_solution_eV": {"from_its_crystal": {"r²SCAN": 0.29, "r²SCAN+rVV10": 0.26, "PBEsol": 0.45}, "from_the_free_atom": {"r²SCAN": -3.61, "r²SCAN+rVV10": -3.87, "PBEsol": -3.62, "HSE06": -3.32, "DD-PBE0": -3.55}}, "references'_moments_μB": {"the_free_atom": 1.0}, "mean_charge_levels_over_the_valence_edge_eV": {"r²SCAN": {"+2/+1": 1.16, "+1/0": 3.2, "0/−1": 3.25}, "r²SCAN+rVV10": {"+2/+1": 1.19, "+1/0": 3.19, "0/−1": 3.2}, "PBEsol": {"+2/+1": 0.69, "+1/−1": 2.78}, "HSE06": {"+2/+1": 1.98, "+1/0": 4.24, "0/−1": 4.33}, "DD-PBE0": {"+2/+1": 3.64, "+1/0": 5.6, "0/−1": 6.01}}, "methods_agree_on": {"the_stablest_charge": true, "the_sign_from_its_crystal": true, "the_sign_from_the_free_atom": true}, "by_charge": {"−1": {"mean_from_its_crystal_eV": {"r²SCAN": 2.66, "r²SCAN+rVV10": 2.61, "PBEsol": 2.62}, "mean_from_the_free_atom_eV": {"r²SCAN": -1.24, "r²SCAN+rVV10": -1.52, "PBEsol": -1.45, "HSE06": -0.07, "DD-PBE0": 0.34}, "r²SCAN_lowest_sites": {"cell 1": {"from_its_crystal_eV": 2.74, "charge_correction_in_that_eV": 0.24, "film's_bonds_changed": {"broken": {"Ge–O": 1}, "made": {"Ge–O": 1}}, "neighbours_Å": "O 1.98, O 2.03, Ge 2.19", "guest's_Bader_charge_e": 0.47, "cell's_moment_μB": 0, "highest_filled_level": {"over_the_film's_valence_edge_eV": 3.68, "share_on_the_guest": 0.71}, "atoms_within_3.6_Å_of_the_guest_xyz": "O 0.28 -1.78 0.82; O 0.22 0.34 1.98; Ge -0.36 0.12 -2.16; O -2.39 0.90 0.37; Ge 0.29 -1.32 2.73; O -2.10 0.71 -2.46; Ge 0.67 -3.31 0.11; O 0.85 1.08 -3.09; Ge -0.01 1.85 2.87; Ge -3.27 0.75 -1.18; O -0.46 -1.35 -3.26"}, "cell 2": {"from_its_crystal_eV": 2.59, "charge_correction_in_that_eV": 0.2, "film's_bonds_changed": {"broken": {"Ge–O": 1}, "made": {"Ge–O": 2}}, "neighbours_Å": "O 2.08, O 2.22, Ge 2.28, O 2.35", "guest's_Bader_charge_e": 0.55, "cell's_moment_μB": 0, "highest_filled_level": {"over_the_film's_valence_edge_eV": 2.94, "share_on_the_guest": 0.84}}}}, "0": {"mean_from_its_crystal_eV": {"r²SCAN": 1.45, "r²SCAN+rVV10": 1.44, "PBEsol": 1.79}, "mean_from_the_free_atom_eV": {"r²SCAN": -2.44, "r²SCAN+rVV10": -2.7, "PBEsol": -2.28, "HSE06": -1.74, "DD-PBE0": -1.81}, "r²SCAN_lowest_sites": {"cell 1": {"from_its_crystal_eV": 1.39, "film's_bonds_changed": {"broken": {"Ge–O": 1}}, "neighbours_Å": "O 1.81, O 1.95, O 1.98, O 2.18", "guest's_Bader_charge_e": 1.25, "cell's_moment_μB": 1.0, "guest's_Hirshfeld_moment_μB": 0.7, "highest_filled_level": {"over_the_film's_valence_edge_eV": 1.21, "share_on_the_guest": 0.07}, "lowest_empty_level": {"over_the_film's_valence_edge_eV": 2.83, "share_on_the_guest": 0.68}, "atoms_within_3.6_Å_of_the_guest_xyz": "O 0.50 1.63 -0.61; O -0.56 -1.75 0.67; O -1.68 0.49 0.93; O 1.95 -0.52 0.83; Ge -1.62 -0.99 2.19; O -0.01 -0.43 2.89; O 1.31 -1.04 -2.46; Ge 0.31 2.15 -2.23; Ge 1.51 -1.11 2.49; Ge -0.81 -3.23 -0.22; O -1.18 1.50 -2.89; Ge -2.99 1.63 0.71; O -0.85 -2.80 -1.93; Ge 3.57 0.07 0.44"}, "cell 2": {"from_its_crystal_eV": 1.52, "film's_bonds_changed": {"broken": {"Ge–O": 1}}, "neighbours_Å": "O 1.85, O 1.99, O 1.99, O 2.10, O 2.44", "guest's_Bader_charge_e": 1.25, "cell's_moment_μB": 1.0, "guest's_Hirshfeld_moment_μB": 0.69, "highest_filled_level": {"over_the_film's_valence_edge_eV": 1.25, "share_on_the_guest": 0.35}, "lowest_empty_level": {"over_the_film's_valence_edge_eV": 3.18, "share_on_the_guest": 0.67}, "atoms_within_3.6_Å_of_the_guest_xyz": "O 0.41 -1.79 -0.22; O -0.49 1.93 0.03; O 1.77 0.84 -0.31; O -1.69 -0.44 1.16; O 0.76 -0.15 2.31; O 0.23 1.08 -2.40; Ge 0.95 2.37 -1.24; Ge -0.78 -0.98 2.59; Ge -0.50 -3.02 0.56; O -2.87 -0.62 -1.25; Ge -1.88 2.48 0.93; Ge -2.89 -1.46 0.26; Ge 3.41 0.25 -0.29; O -1.79 1.79 2.55"}}}, "+1": {"mean_from_its_crystal_eV": {"r²SCAN": 0.29, "r²SCAN+rVV10": 0.26, "PBEsol": 0.45}, "mean_from_the_free_atom_eV": {"r²SCAN": -3.61, "r²SCAN+rVV10": -3.87, "PBEsol": -3.62, "HSE06": -3.32, "DD-PBE0": -3.55}, "r²SCAN_lowest_sites": {"cell 1": {"from_its_crystal_eV": 0.28, "charge_correction_in_that_eV": 0.29, "film's_bonds_changed": "none", "neighbours_Å": "O 1.86, O 1.87, O 2.55", "guest's_Bader_charge_e": 0.73, "cell's_moment_μB": 0, "highest_filled_level": {"over_the_film's_valence_edge_eV": 1.49, "share_on_the_guest": 0.86}, "atoms_within_3.6_Å_of_the_guest_xyz": "O 0.22 -0.98 -1.57; O -0.01 0.55 1.79; O -2.24 1.20 -0.21; Ge 0.08 -0.97 2.77; O 1.57 -1.62 2.07; Ge 0.61 -2.75 -1.33; Ge -0.21 -0.10 -3.12; O -1.29 -1.90 2.32; Ge -0.12 2.23 2.41; O 0.02 -3.33 0.20; O -1.62 0.89 -2.84; O 1.11 3.07 1.51"}, "cell 2": {"from_its_crystal_eV": 0.3, "charge_correction_in_that_eV": 0.27, "film's_bonds_changed": "none", "neighbours_Å": "O 1.90, O 1.92, O 2.26", "guest's_Bader_charge_e": 0.76, "cell's_moment_μB": 0, "highest_filled_level": {"over_the_film's_valence_edge_eV": 1.67, "share_on_the_guest": 0.85}, "atoms_within_3.6_Å_of_the_guest_xyz": "O -1.06 -1.07 1.16; O 0.67 1.63 -0.77; O 1.23 -1.13 -1.53; Ge 0.82 2.82 0.56; Ge -2.04 -2.33 0.32; O -1.01 -2.80 -0.98; Ge -1.61 -0.36 2.70; O 3.11 -0.52 0.43; O 1.69 2.09 1.84; O -0.23 0.57 3.24; O -0.89 3.05 0.91; Ge 1.15 1.89 -2.47; Ge 2.95 -1.27 -1.14; O 0.36 0.64 -3.38; Ge 0.67 -1.10 -3.22"}}}, "+2": {"mean_from_its_crystal_eV": {"r²SCAN+rVV10": 1.09, "PBEsol": 1.46}, "mean_from_the_free_atom_eV": {"r²SCAN": -2.73, "r²SCAN+rVV10": -3.04, "PBEsol": -2.61, "HSE06": -2.63, "DD-PBE0": -3.32}, "r²SCAN_lowest_sites": {"cell 1": {"from_its_crystal_eV": 0.99, "charge_correction_in_that_eV": 1.16, "film's_bonds_changed": "none", "neighbours_Å": "O 1.93, O 1.94, O 1.96, O 2.06, O 2.19", "guest's_Bader_charge_e": 1.27, "cell's_moment_μB": 1.0, "guest's_Hirshfeld_moment_μB": 0.7, "lowest_empty_level": {"over_the_film's_valence_edge_eV": 0.66, "share_on_the_guest": 0.68}, "atoms_within_3.6_Å_of_the_guest_xyz": "O -0.68 1.51 0.98; O 0.99 -1.42 -0.88; O 0.99 -0.47 1.63; O -0.37 0.67 -1.91; O -1.67 -1.38 0.38; O 2.77 0.72 0.03; Ge 2.58 -0.59 -1.12; Ge 2.44 0.57 1.76; Ge -2.12 0.41 -2.21; Ge -2.02 2.38 0.14; O -2.81 1.16 -0.79; Ge 0.62 -2.00 2.47; Ge 0.73 -3.18 -0.47; Ge 0.02 2.33 2.46; Ge -2.17 -2.42 -0.99; Ge 0.75 0.36 -3.31; Ge -2.35 -1.45 2.03; O 2.36 0.14 -2.66; O 0.79 -3.27 1.28; O -2.45 -1.29 -2.30"}, "cell 2": {"charge_correction_in_that_eV": 1.1, "film's_bonds_changed": "none", "neighbours_Å": "O 1.90, O 1.97, O 1.98, O 2.04", "guest's_Bader_charge_e": 1.29, "cell's_moment_μB": 1.0, "guest's_Hirshfeld_moment_μB": 0.7, "lowest_empty_level": {"over_the_film's_valence_edge_eV": 0.14, "share_on_the_guest": 0.69}, "atoms_within_3.6_Å_of_the_guest_xyz": "O 1.31 -0.65 -1.21; O -1.18 -0.24 1.56; O 0.54 1.89 -0.22; O -1.09 -1.65 -0.53; Ge -2.12 -1.66 0.92; Ge 0.69 -0.58 -2.93; O 0.26 1.12 -2.85; O 3.03 0.05 0.83; Ge 1.08 2.35 -1.91; Ge 3.05 -0.75 -0.72; Ge 0.71 3.14 1.10"}}}}, "run_times": ["the guest's starting places, by geometry alone, 2 runs: 11 s each on 4 vCPUs (AMD EPYC).", "relaxations with a learned potential, and not DFT, 16 runs (109 atoms): 5 to 22 s each on one shared H100.", "relaxations at each charge, in r²SCAN at the searches' cutoff, in our DFT code, 2 runs (109 atoms): 88 s each on one H200.", "single points in r²SCAN, then r²SCAN+rVV10, then PBEsol, with the search for lower states, in our DFT code, 10 runs (108 to 109 atoms): 54 to 396 s each on 8 vCPUs (AMD EPYC).", "single points in HSE06, then DD-PBE0, with the search for lower states, in our DFT code, 10 runs (108 to 109 atoms): 15 to 31 s each on one H200.", "relaxations of the film with the guest taken out, in r²SCAN at the searches' cutoff, in our DFT code, 2 runs (108 atoms): 515 to 600 s each on 4 vCPUs (AMD EPYC).", "single points in r²SCAN, with the search for lower states, in our DFT code, 2 runs (108 atoms): 88 to 91 s each on 8 vCPUs (AMD EPYC).", "relaxations at each charge, in r²SCAN at the searches' cutoff, in our DFT code (109 atoms): 251 s on 4 vCPUs (AMD EPYC).", "the free atom in r²SCAN, in our DFT code (1 atoms): 21 s on 8 vCPUs (AMD EPYC).", "the free atom in r²SCAN+rVV10, in our DFT code (1 atoms): 31 s on 8 vCPUs (AMD EPYC).", "the free atom in PBEsol, in our DFT code (1 atoms): 10 s on 8 vCPUs (AMD EPYC).", "the free atom in HSE06, in our DFT code (1 atoms): 35 s on 8 vCPUs (AMD EPYC).", "the free atom in DD-PBE0, in our DFT code (1 atoms): 108 s on 8 vCPUs (AMD EPYC).", "the guest's own crystal, relaxed in r²SCAN, in our DFT code (1 atoms): 8 s on 8 vCPUs (AMD EPYC).", "the guest's own crystal, relaxed in r²SCAN+rVV10, in our DFT code (1 atoms): 10 s on 8 vCPUs (AMD EPYC).", "the guest's own crystal, relaxed in PBEsol, in our DFT code (1 atoms): 7 s on 8 vCPUs (AMD EPYC)."]}